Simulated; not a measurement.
{"formula": "Nb3CrB7", "space_group": "Cmcm", "property": "electric field gradients and quadrupole couplings", "method": {"name": "r²SCAN", "program": "dft", "known_error": "In our tests on 74 crystals, none a known magnet or with a U, 83 quadrupole couplings lay typically 10% from the measured ones, but small ones can be far off, and in four salts with nearly degenerate d orbitals Fe's Mössbauer splittings were mostly 1.6 to 3 times too large."}, "notes": ["The gradients are for atoms at rest. Vzz is the tensor's principal value of largest size. A coupling is the size of eQVzz/h, for the isotope's tabulated quadrupole moment Q (Stone, IAEA, INDC(NDS)-0833, 2021). A site's number counts its element's sites in the structure's order.", "The gradients are those of the magnetic state, whose order, uneven filling of the orbitals or slight distortion can give a site a gradient or an asymmetry that the structure's symmetry forbids. Where it makes a site's atoms differ, the largest is given. An NQR line leaves out the hyperfine field of that order, which would split it.", "The remaining notes are on the crystal's structure and ground state.", "r²SCAN puts the magnetic metals Cr, Fe and Co too low in energy beside many of their compounds, so one that has been made can seem unstable, most of all where that element is among its competing phases.", "r²SCAN can give a metal moments that are too large, or that the real one lacks, and can choose the wrong order."], "caution": "Some of these results are doubtful; see the notes after them.", "values": {"sites": {"Nb1": {"Vzz_1e21_V_per_m2": 4.04, "asymmetry": 0.17, "isotope": "93Nb", "quadrupole_coupling_size_MHz": 31.3, "highest_NQR_line_MHz": 5.2}, "Nb2": {"Vzz_1e21_V_per_m2": -1.97, "asymmetry": 0.4, "isotope": "93Nb", "quadrupole_coupling_size_MHz": 15.2, "highest_NQR_line_MHz": 2.51}, "Cr": {"Vzz_1e21_V_per_m2": -1.82, "asymmetry": 0.03, "isotope": "53Cr", "quadrupole_coupling_size_MHz": 6.59, "highest_NQR_line_MHz": 3.3}, "B1": {"Vzz_1e21_V_per_m2": -0.13, "asymmetry": 0.67, "Vzz_axis": "along a", "isotope": "11B", "quadrupole_coupling_size_MHz": 0.131, "highest_NQR_line_MHz": 0.07}, "B2": {"Vzz_1e21_V_per_m2": -0.46, "asymmetry": 0.44, "Vzz_axis": "at 17° to its shortest bond (to B)", "isotope": "11B", "quadrupole_coupling_size_MHz": 0.455, "highest_NQR_line_MHz": 0.235}, "B3": {"Vzz_1e21_V_per_m2": -0.43, "asymmetry": 0.48, "Vzz_axis": "towards a neighbouring B", "isotope": "11B", "quadrupole_coupling_size_MHz": 0.421, "highest_NQR_line_MHz": 0.219}, "B4": {"Vzz_1e21_V_per_m2": 0.46, "asymmetry": 0.82, "Vzz_axis": "at 83° to its shortest bond (to B)", "isotope": "11B", "quadrupole_coupling_size_MHz": 0.454, "highest_NQR_line_MHz": 0.251}}}, "structure": {"cell": {"a": 3.175, "b": 14.369, "c": 8.883}, "sites": [["Nb", "4c", 0, 0.2481, 0.25], ["Nb", "8f", 0, 0.1071, 0.5528], ["Cr", "4c", 0, 0.0474, 0.25], ["B", "4c", 0, 0.4345, 0.25], ["B", "8f", 0, 0.2724, 0.5331], ["B", "8f", 0, 0.3668, 0.6512], ["B", "8f", 0, 0.4852, 0.593]], "relaxed_in": "r²SCAN", "starting_structure": "a calculated one from the Alexandria database"}, "ground_state": {"method": "r²SCAN", "program": "dft", "energy_above_hull_meV_per_atom": 1, "magnetic_order": "ferromagnetic"}, "notes_on_the_results": {"notes": ["By Löwdin's projections, B2's p orbital along the axis of Vzz holds 0.88 electrons, and the two across it 0.86 each on average; B3's p orbital along the axis of Vzz holds 0.87 electrons, and the two across it 0.86 each on average; B4's p orbital along the axis of Vzz holds 0.82 electrons, and the two across it 0.89 each on average. These counts move charge from anions to cations, so they compare only between sites with like neighbours, and to about 0.03 electron. In our tests an imbalance of under 0.2 electron followed the gradient poorly.", "At Nb1, Nb2 and Cr, a coarser mesh of k-points may change the gradient by up to a quarter, or by 0.04 × 10²¹ V/m² where it is small.", "Where the asymmetry is near 1, Vzz's sign and axis say little."]}, "run_times": {"this_property": ["r²SCAN single point with electric field gradients, 2 runs (22 atoms, spin-polarised): 52 s (540 k-points) and 95 s (960 k-points) on 16 vCPUs (AMD EPYC).", "r²SCAN single point (22 atoms, 648 k-points, spin-polarised): 66 s on 16 vCPUs (AMD EPYC).", "Together these used 57 vCPU-minutes."]}}